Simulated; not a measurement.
{"formula": "Sr3Al2As4", "space_group": "C2/c", "property": "effective masses", "method": {"name": "r²SCAN+rVV10 without spin–orbit coupling or phonons, as the bare bands' conductivity masses, averaged over each edge's carriers at 300 K", "program": "The DFT code and BoltzTraP2 26.3.1", "known_error": "In our tests against HSE06 with spin–orbit coupling, r²SCAN's mean masses were 8% off for the electrons of 12 semiconductors and 13% off for the holes of nine, which were mostly too light."}, "notes": ["A carrier's mass is the harmonic mean over directions.", "The distance to the next band is the least at one k-point, among the states within 0.1 eV of the edge.", "The remaining notes are on the crystal's structure and ground state.", "The gap in r²SCAN+rVV10 is typically 20 to 30% too narrow, by our tests."], "structure": {"cell": {"a": 13.5, "b": 10.442, "c": 6.806, "beta": 90.48}, "sites": [["Sr", "4e", 0, 0.0982, 0.25], ["Sr", "8f", 0.1221, 0.3704, 0.5381], ["Al", "8f", 0.205, 0.1234, 0.9189], ["As", "8f", 0.116, 0.3245, 0.0245], ["As", "8f", 0.159, 0.0822, 0.5741]], "relaxed_in": "r²SCAN+rVV10", "starting_structure": "a calculated one from the Materials Project"}, "values": {"electron_mass_mₑ": 0.71, "electron_masses_by_direction_mₑ": {"along b": 0.56, "at 8° from the normal to the ab plane": 0.57, "at 8° from a": 1.5}, "electron_density_of_states_mass_mₑ": 0.88, "effective_density_of_conduction_states_at_300_K_per_cm3": 2.1e+19, "conduction_bottom_at": "Γ", "distance_to_the_next_conduction_band_eV": 0.01, "hole_mass_mₑ": 0.39, "hole_masses_by_direction_mₑ": {"at 3° from the normal to the ab plane": 0.18, "along b": 0.8, "at 3° from a": 1.1}, "hole_density_of_states_mass_mₑ": 0.5, "effective_density_of_valence_states_at_300_K_per_cm3": 8.9e+18, "valence_top_at": "Γ", "distance_to_the_next_valence_band_eV": 0.37}, "ground_state": {"method": "r²SCAN+rVV10", "program": "dft", "energy_above_hull_meV_per_atom": 0, "magnetic_order": "none"}, "run_times": {"this_property": ["r²SCAN+rVV10 single point with band energies, 6 runs (18 atoms, 24 k-points): from 11 s (bands at 37 k-points) to 28 s (bands at 320 k-points) on 16 vCPUs (AMD EPYC), summing to 2.3 min.", "BoltzTraP2, band interpolation and Boltzmann transport (18 atoms, 6 bands, 771 irreducible k-points): 17 s on 4 vCPUs (Intel Xeon).", "Together these used 38 vCPU-minutes."]}}